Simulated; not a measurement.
{"formula": "Ga3O3N", "space_group": "P1", "property": "effective masses", "method": {"name": "r²SCAN without spin–orbit coupling or phonons, as the bare bands' conductivity masses, averaged over each edge's carriers at 300 K", "program": "The DFT code and BoltzTraP2 26.3.1", "known_error": "We have no test on bands as narrow as its holes', whose masses depend strongly on the functional, and whose real carriers often hop as small polarons, while in our tests the electrons' masses of 12 semiconductors were 8% off HSE06's."}, "notes": ["A carrier's mass is the harmonic mean over directions.", "The distance to the next band is the least at one k-point, among the states within 0.1 eV of the edge.", "A density-of-states mass gives the effective density of states at 300 K, and can lie under the conductivity mass where a band isn't parabolic.", "Values are capped at 50 mₑ. A heavier mass is only rough, and the interpolation's noise can make it far too light.", "The remaining notes are on the crystal's structure and ground state.", "The gap in r²SCAN is typically 20 to 30% too narrow, by our tests."], "caution": "The crystal's structure or ground state is in some doubt; see the notes after the results.", "values": {"electron_mass_mₑ": 0.28, "electron_masses_by_direction_mₑ": {"at 8° from [1−1−1]": 0.27, "across that direction": 0.28}, "electron_density_of_states_mass_mₑ": 0.27, "effective_density_of_conduction_states_at_300_K_per_cm3": 3.5e+18, "conduction_bottom_at": "Γ", "distance_to_the_next_conduction_band_eV": 2.66, "hole_mass_mₑ": 19, "hole_masses_by_direction_mₑ": {"at 3° from c": 7.4, "at 24° from a": "over 50", "at 24° from the normal to the ac plane": "over 50"}, "hole_density_of_states_mass_mₑ": 14, "effective_density_of_valence_states_at_300_K_per_cm3": 1.3e+21, "valence_top_at": "Γ", "distance_to_the_next_valence_band_eV": 0.23}, "structure": {"cell": {"a": 6.086, "b": 8.268, "c": 8.33, "alpha": 60.58, "beta": 89.37, "gamma": 89.23}, "sites": [["Ga", "1a", 0, 0, 0], ["Ga", "1a", 0.0007, 0.3965, 0.9453], ["Ga", "1a", 0.006, 0.3357, 0.5935], ["Ga", "1a", 0.2069, 0.1692, 0.3393], ["Ga", "1a", 0.2132, 0.7488, 0.4132], ["Ga", "1a", 0.2177, 0.8167, 0.7653], ["Ga", "1a", 0.5166, 0.4741, 0.014], ["Ga", "1a", 0.5167, 0.8295, 0.0805], ["Ga", "1a", 0.5187, 0.4128, 0.4288], ["Ga", "1a", 0.7122, 0.6528, 0.5982], ["Ga", "1a", 0.7166, 0.0004, 0.6754], ["Ga", "1a", 0.7242, 0.0773, 0.2539], ["O", "1a", 0.0876, 0.2446, 0.8383], ["O", "1a", 0.2201, 0.908, 0.5117], ["O", "1a", 0.2359, 0.8672, 0.1587], ["O", "1a", 0.2419, 0.5614, 0.892], ["O", "1a", 0.2455, 0.2926, 0.4758], ["O", "1a", 0.4704, 0.6069, 0.4878], ["O", "1a", 0.4711, 0.8939, 0.8303], ["O", "1a", 0.4717, 0.2292, 0.2072], ["O", "1a", 0.5277, 0.5728, 0.1744], ["O", "1a", 0.7101, 0.9081, 0.5112], ["O", "1a", 0.9759, 0.5947, 0.5077], ["O", "1a", 0.9768, 0.9146, 0.8228], ["N", "1a", 0.7372, 0.9465, 0.1254], ["N", "1a", 0.7401, 0.2538, 0.5609], ["N", "1a", 0.74, 0.5252, 0.8482], ["N", "1a", 0.9729, 0.2228, 0.1914]], "relaxed_in": "r²SCAN", "starting_structure": "a calculated one from the Alexandria database"}, "ground_state": {"method": "r²SCAN", "program": "dft", "energy_above_hull_meV_per_atom": 82, "magnetic_order": "none"}, "notes_on_the_results": {"notes": ["Holes, whose edge lies at Γ: 7.40 mₑ at 3° from c, 65 at 24° from a and 130 at 24° from the normal to the ac plane, with a harmonic mean of 18.9. Their density-of-states mass, with all bands and valleys, is 14.1 mₑ. At the edge's own wavevector, the next band lies 0.27 eV lower. Among the states within 0.1 eV of the edge, that vertical distance falls to about 0.23 eV.", "The remaining notes are on the crystal's structure and ground state.", "Another structure of this formula, one from the Materials Project in space group R-3m, lies 33 meV per atom below the crystal."]}, "run_times": {"this_property": ["r²SCAN single point with band energies, 5 runs (28 atoms, 36 k-points): from 59 s (bands at 82 k-points) to 2.6 min (bands at 320 k-points) on 16 vCPUs (Intel Xeon), summing to 9.3 min.", "BoltzTraP2, band interpolation and Boltzmann transport (28 atoms, 4 bands, 519 irreducible k-points): 8 s on 4 vCPUs (AMD EPYC).", "Together these used 2.5 vCPU-hours."]}}